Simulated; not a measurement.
{"material": "amorphous SiO₂/largely crystalline HfO₂ with an oxide layer of 75% Li and 25% Ga", "family": "dipole layers between amorphous silica and largely crystalline hafnia", "design": {"dopant": "Li", "codopant": "Ga", "share": 25}, "added_cations_1e14_per_cm2": {"Ga": 1.81, "Li": 5.44}, "method": "Learned potentials made this structure. NEP89 quenched the two films, and PET-MAD relaxed them, and then, with every mass set to 25 u, melted the middle of the stack at 5000 K, held it at 3200 K for 4.5 ps, cooled it to 1400 K in 9 ps and then to 100 K, and relaxed it. r²SCAN at 500 eV (PAW, Γ point, dipole correction) then relaxed it for up to 12 steps, towards 0.12 eV/Å. Atoms tagged 0 stayed where the potentials put them, and those tagged 2 moved as one body. The undoped stacks' and crystalline oxides' values were calculated beforehand in the DFT code, with the same PAW files. A threshold shift is the vacuum step of a blank, which is the same stack with a layer of HfO₂, less this stack's.", "check_against_measurements": "This method missed its check: for six elements, differences between mean shifts were 0.32 V off, where 0.25 was allowed and predicting no change gives 0.44. That supports a large change's direction, and not its size. The other quantities are unchecked. No measured shift was compared for Ga. No measured shift was compared for Li.", "limits": "There is no silicon channel, gate metal or fixed charge, and the layer was put at the interface by hand. The potentials have no explicit long-range electrostatics. PET-MAD's energies favour large dipoles more than r²SCAN's do, so it probably exaggerates differences between layers. The slab's free faces can set its gap. The melt's height is fixed by an assumed volume for each oxide, which the added thickness mostly repeats.", "note": "This is one small glass. Its step scatters from glass to glass by 0.6 to 1.2 V, depending on the layer, so only the mean of many is a prediction. A state's shares are as the DFT code divides it among the atoms, and another division would give other shares.", "zero_of_the_shifts": "The blank only adds HfO₂ to HfO₂, which should shift nothing, yet its vacuum step lies 0.26 ± 0.05 V from that of the stack with no layer, for an unknown cause. So the zero of these shifts is unsure by about that much, and those from the blank were mostly more negative than the measured ones.", "threshold_shift_of_all_cells_V": {"mean": -0.715, "standard_error": 0.075, "cells": 126, "mean_from_the_stack_with_no_layer": -0.449}, "r2SCAN": {"vacuum_step_hafnia_less_silica_eV": -0.701, "slab_gap_eV": 4.099, "highest_filled_state_shares": {"O": 0.92, "Si": 0.06, "Hf": 0.0, "Li": 0.02, "Ga": 0.0}, "lowest_empty_state_shares": {"O": 0.49, "Si": 0.02, "Hf": 0.45, "Li": 0.02, "Ga": 0.02}, "threshold_shift_V": -0.354, "largest_force_left_eV_per_angstrom": 0.108, "dopants": {"Ga": {"effective_coordination_number": 4.14, "oxygen_bond_angstrom": 1.857, "share_of_its_oxygens_on_Si": 0.5, "share_of_its_oxygens_on_Hf": 0.62}, "Li": {"effective_coordination_number": 2.73, "oxygen_bond_angstrom": 1.927, "share_of_its_oxygens_on_Si": 0.69, "share_of_its_oxygens_on_Hf": 0.56}}, "Si_O_Si_bridges": 40, "oxygens_on_one_Si": 16, "O_O_bonds": 0}, "structure_from_the_learned_potentials": {"cell_angstrom": [10.5, 10.5, 28.0], "elements": "O Si O O O Si Si Si Si O O Si O O Si O O Si O O O Si O O O O O Si Si Si O O O O O Si O Si O Si O O O Si Si O O O Si Si O O Si O Si O O O O O O Si O O Si O O O O O O Si Hf O O Hf O Hf O Hf O O Hf O Hf O O O O O Hf Hf Hf O O Hf O O O Hf O Hf O Hf O O O O Hf Hf Hf Hf O Hf O O O Hf O O O O O Hf O Hf O O O O Hf O O O O Hf O O O O O Hf O O O O O Li Li Li Li O O Li Ga Li Ga O", "tags": "00010110100001111010110111100011010001011100000110011110100001100101011122221121112222111111222122112222111122111222211221212211111221112122221111111111111111", "positions_angstrom": [[9.705, 2.914, 5.367], [5.353, 4.503, 6.778], [2.316, 9.972, 5.892], [6.159, 3.298, 10.572], [0.91, 6.389, 7.708], [9.381, 4.644, 13.87], [6.334, 9.685, 11.505], [0.956, 6.766, 6.109], [4.3, 3.33, 15.368], [6.154, 0.969, 7.974], [7.594, 1.298, 5.806], [10.492, 2.656, 8.518], [0.578, 3.699, 7.422], [3.961, 7.481, 11.013], [4.707, 2.62, 10.982], [1.543, 7.333, 10.06], [2.135, 10.144, 10.371], [9.18, 1.547, 6.144], [5.574, 10.171, 10.148], [6.654, 5.392, 6.399], [9.192, 2.072, 11.656], [2.389, 7.368, 11.469], [1.204, 1.643, 8.896], [1.935, 8.396, 12.591], [9.342, 4.615, 12.226], [4.715, 1.687, 12.273], [8.982, 3.164, 14.416], [7.882, 5.614, 7.404], [3.874, 9.891, 6.429], [2.011, 6.292, 8.894], [1.123, 1.155, 17.897], [6.099, 5.916, 10.301], [5.508, 2.968, 6.261], [2.209, 5.832, 12.054], [10.183, 0.298, 5.794], [0.75, 9.684, 6.358], [4.953, 0.424, 5.726], [5.401, 6.875, 11.43], [9.308, 1.839, 7.742], [2.254, 4.461, 11.182], [10.003, 0.011, 10.114], [3.715, 3.842, 11.321], [0.666, 5.363, 5.286], [6.073, 1.426, 6.408], [3.725, 6.947, 6.591], [9.153, 5.271, 6.56], [5.13, 4.514, 8.399], [2.082, 4.846, 9.595], [9.997, 3.424, 11.334], [10.303, 4.247, 6.101], [4.221, 5.457, 6.134], [9.926, 3.558, 9.731], [1.019, 0.084, 9.39], [0.76, 1.001, 15.077], [6.311, 4.508, 9.512], [3.804, 10.355, 7.993], [7.82, 10.335, 11.58], [2.442, 7.147, 5.655], [4.506, 8.368, 6.354], [0.769, 9.697, 7.991], [0.193, 8.203, 5.892], [10.15, 0.033, 14.394], [0.065, 8.971, 14.67], [7.91, 7.113, 8.055], [4.909, 0.551, 8.943], [5.596, 9.775, 12.926], [7.689, 4.542, 8.626], [4.237, 1.84, 9.644], [3.37, 6.848, 8.187], [6.054, 0.439, 15.489], [6.523, 8.073, 11.261], [9.298, 0.469, 11.494], [0.913, 6.535, 22.276], [0.905, 2.533, 20.708], [0.913, 5.058, 20.892], [4.411, 1.281, 22.288], [3.39, 1.996, 15.214], [2.316, 0.524, 16.446], [2.662, 5.384, 22.708], [1.04, 2.938, 18.543], [6.068, 3.914, 19.113], [3.096, 10.058, 14.55], [6.16, 3.944, 21.182], [6.163, 0.133, 22.714], [0.909, 1.278, 22.288], [7.909, 10.311, 20.894], [2.669, 8.936, 19.106], [5.688, 2.821, 14.632], [4.854, 8.993, 16.825], [1.697, 9.13, 16.715], [7.331, 5.894, 16.084], [5.716, 0.2, 17.493], [7.911, 6.534, 22.279], [4.408, 7.782, 20.7], [0.911, 10.313, 20.886], [1.6, 5.485, 15.834], [2.66, 2.575, 22.662], [7.906, 2.534, 20.702], [1.25, 3.753, 16.729], [7.503, 2.053, 15.403], [6.163, 7.824, 22.656], [7.91, 1.282, 22.286], [4.412, 10.309, 20.899], [2.661, 3.942, 21.186], [9.706, 3.616, 19.006], [3.446, 4.565, 14.714], [3.98, 0.929, 17.62], [0.411, 4.897, 14.39], [6.161, 9.196, 21.184], [9.66, 9.199, 21.172], [4.665, 0.704, 13.992], [4.373, 4.899, 18.489], [10.289, 0.067, 12.731], [4.412, 6.529, 22.283], [2.655, 7.827, 22.653], [9.653, 2.578, 22.664], [7.907, 7.784, 20.693], [1.043, 8.025, 18.249], [2.71, 3.915, 19.101], [9.662, 5.389, 22.706], [4.41, 5.058, 20.893], [7.531, 3.885, 16.409], [9.661, 7.829, 22.643], [4.352, 8.01, 18.437], [4.408, 2.53, 20.703], [2.66, 9.195, 21.178], [3.053, 6.474, 17.914], [1.104, 3.423, 11.678], [5.711, 6.519, 18.488], [6.244, 9.164, 18.967], [7.798, 7.596, 18.581], [9.662, 0.134, 22.704], [6.161, 5.382, 22.707], [9.644, 8.523, 18.822], [4.592, 3.877, 16.854], [7.816, 3.506, 18.36], [2.656, 0.132, 22.707], [7.776, 7.847, 16.573], [7.91, 5.061, 20.891], [0.913, 7.783, 20.69], [6.158, 2.575, 22.657], [9.659, 3.946, 21.187], [8.499, 5.858, 14.492], [7.349, 1.638, 17.473], [5.294, 6.173, 12.839], [0.429, 6.712, 16.837], [8.676, 0.492, 14.848], [9.586, 7.792, 15.708], [9.641, 7.872, 8.119], [0.413, 2.85, 15.114], [7.039, 7.477, 9.527], [8.118, 5.688, 18.056], [5.593, 6.514, 15.504], [1.632, 10.136, 12.051], [1.911, 8.616, 14.482], [6.082, 8.429, 15.538], [4.272, 6.188, 14.308], [2.703, 7.007, 14.883]]}, "structure_after_r2SCAN": {"cell_angstrom": [10.5, 10.5, 28.0], "elements": "O Si O O O Si Si Si Si O O Si O O Si O O Si O O O Si O O O O O Si Si Si O O O O O Si O Si O Si O O O Si Si O O O Si Si O O Si O Si O O O O O O Si O O Si O O O O O O Si Hf O O Hf O Hf O Hf O O Hf O Hf O O O O O Hf Hf Hf O O Hf O O O Hf O Hf O Hf O O O O Hf Hf Hf Hf O Hf O O O Hf O O O O O Hf O Hf O O O O Hf O O O O Hf O O O O O Hf O O O O O Li Li Li Li O O Li Ga Li Ga O", "tags": "00010110100001111010110111100011010001011100000110011110100001100101011122221121112222111111222122112222111122111222211221212211111221112122221111111111111111", "positions_angstrom": [[9.705, 2.914, 5.367], [5.353, 4.503, 6.778], [2.316, 9.972, 5.892], [6.224, 3.244, 10.546], [0.91, 6.389, 7.708], [9.649, 4.46, 13.958], [6.418, 9.644, 11.438], [0.956, 6.766, 6.109], [4.579, 3.17, 15.393], [6.154, 0.969, 7.974], [7.594, 1.298, 5.806], [10.492, 2.656, 8.518], [0.578, 3.699, 7.422], [4.037, 7.404, 10.998], [4.786, 2.579, 11.015], [1.588, 7.309, 10.094], [2.202, 10.134, 10.34], [9.18, 1.547, 6.144], [5.63, 10.14, 10.104], [6.654, 5.392, 6.399], [9.353, 1.968, 11.718], [2.476, 7.294, 11.483], [1.204, 1.643, 8.896], [2.111, 8.325, 12.631], [9.521, 4.499, 12.318], [4.834, 1.655, 12.309], [9.258, 2.969, 14.474], [7.882, 5.614, 7.404], [3.874, 9.891, 6.429], [2.011, 6.292, 8.894], [1.411, 0.938, 17.915], [6.134, 5.871, 10.293], [5.508, 2.968, 6.261], [2.263, 5.761, 12.043], [10.183, 0.298, 5.794], [0.75, 9.684, 6.358], [4.953, 0.424, 5.726], [5.489, 6.846, 11.423], [9.308, 1.839, 7.742], [2.342, 4.412, 11.146], [10.066, -0.06, 10.123], [3.816, 3.831, 11.317], [0.666, 5.363, 5.286], [6.073, 1.426, 6.408], [3.725, 6.947, 6.591], [9.153, 5.271, 6.56], [5.13, 4.514, 8.399], [2.128, 4.832, 9.572], [10.116, 3.332, 11.36], [10.303, 4.247, 6.101], [4.221, 5.457, 6.134], [9.932, 3.518, 9.766], [1.061, 0.075, 9.387], [1.033, 0.786, 15.051], [6.321, 4.472, 9.503], [3.804, 10.355, 7.993], [7.897, 10.297, 11.56], [2.442, 7.147, 5.655], [4.506, 8.368, 6.354], [0.769, 9.697, 7.991], [0.193, 8.203, 5.892], [10.378, -0.167, 14.422], [0.306, 8.779, 14.699], [7.91, 7.113, 8.055], [4.909, 0.551, 8.943], [5.695, 9.688, 12.862], [7.689, 4.542, 8.626], [4.252, 1.811, 9.69], [3.37, 6.848, 8.187], [6.297, 0.26, 15.484], [6.606, 8.037, 11.181], [9.404, 0.368, 11.529], [1.265, 6.243, 22.313], [1.256, 2.241, 20.745], [1.264, 4.766, 20.93], [4.763, 0.989, 22.326], [3.633, 1.858, 15.264], [2.604, 0.336, 16.468], [3.014, 5.092, 22.746], [1.37, 2.715, 18.58], [6.397, 3.651, 19.147], [3.388, 9.888, 14.605], [6.512, 3.652, 21.219], [6.514, -0.159, 22.752], [1.261, 0.986, 22.325], [8.26, 10.019, 20.931], [3.023, 8.683, 19.132], [5.953, 2.644, 14.648], [5.199, 8.741, 16.848], [2.014, 8.926, 16.723], [7.586, 5.679, 16.189], [6.025, -0.042, 17.49], [8.263, 6.242, 22.316], [4.759, 7.49, 20.738], [1.263, 10.021, 20.924], [1.9, 5.273, 15.867], [3.011, 2.283, 22.7], [8.258, 2.242, 20.74], [1.585, 3.536, 16.765], [7.764, 1.86, 15.451], [6.515, 7.532, 22.693], [8.262, 0.99, 22.324], [4.764, 10.017, 20.937], [3.013, 3.65, 21.224], [10.044, 3.372, 19.048], [3.737, 4.405, 14.731], [4.29, 0.683, 17.62], [0.698, 4.682, 14.434], [6.512, 8.904, 21.221], [10.012, 8.907, 21.21], [4.882, 0.592, 14.008], [4.704, 4.649, 18.544], [10.382, -0.12, 12.746], [4.763, 6.237, 22.321], [3.006, 7.535, 22.691], [10.005, 2.286, 22.702], [8.258, 7.492, 20.731], [1.394, 7.803, 18.261], [3.054, 3.649, 19.141], [10.014, 5.097, 22.744], [4.762, 4.766, 20.93], [7.826, 3.675, 16.466], [10.013, 7.537, 22.681], [4.699, 7.755, 18.461], [4.759, 2.238, 20.74], [3.011, 8.903, 21.216], [3.372, 6.226, 17.951], [1.235, 3.32, 11.61], [6.045, 6.253, 18.477], [6.583, 8.909, 18.999], [8.165, 7.386, 18.619], [10.014, -0.158, 22.741], [6.513, 5.09, 22.744], [10.0, 8.291, 18.881], [4.916, 3.695, 16.871], [8.15, 3.288, 18.404], [3.008, -0.16, 22.744], [8.084, 7.63, 16.621], [8.262, 4.769, 20.928], [1.265, 7.491, 20.727], [6.51, 2.283, 22.695], [10.011, 3.654, 21.225], [8.802, 5.666, 14.638], [7.632, 1.416, 17.495], [5.46, 6.185, 12.848], [0.737, 6.505, 16.86], [8.923, 0.284, 14.934], [9.855, 7.51, 15.678], [9.612, 7.909, 8.148], [0.724, 2.644, 15.129], [6.916, 7.479, 9.423], [8.456, 5.464, 18.129], [5.885, 6.307, 15.514], [1.755, 10.041, 12.041], [2.165, 8.467, 14.536], [6.427, 8.224, 15.538], [4.527, 6.054, 14.359], [2.943, 6.84, 14.904]]}, "run_times": ["melt and quench of 2 cells with the learned potential PET-MAD, 64 runs (158 atoms): 2,067 to 6,569 s each on 4 vCPUs (AMD EPYC, Intel Xeon).", "r²SCAN relaxation, 126 runs (158 atoms): 96 to 869 s each on 16 vCPUs (AMD EPYC, Intel Xeon).", "HSE06 single point, 4 runs (158 atoms): 362 to 880 s each on 16 vCPUs (AMD EPYC, Intel Xeon)."]}